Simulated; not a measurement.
{"series": "Capture at the levels of Mn_Ga–O_N in wurtzite GaN", "what_changes": "the charge", "about": "These values are gathered from the members' own records, and the series may have further members that aren't given here. A pair of members is compared in the methods that have both. The methods disagree on it if two put it in opposite orders, each by more than any stated margin, and it's otherwise too close to tell if one is within that margin. Signs are counted likewise. A percentage is null where the mean size is within the margin. Agreement between methods doesn't show that they're right.", "quantities": [{"quantity": "the level above the valence band, in eV", "methods_and_checks": ["DFT, in supercells of 120 to 224 sites, with the screened hybrid HSE06, r²SCAN with 1/ε∞ of exact exchange (DD-r²SCAN), the middle-range hybrid HISS and plain r²SCAN. Each has its own band edges and its own curves, along the line between the two charges' minima. A small v is a vacancy. HSE06's levels passed their lab check, missing 55 measured ones, mostly in Si, Ge and GaN, by 0.13 eV on average (10% of the gap), while HISS's and r²SCAN's failed it. HSE06's differences within a host missed by 0.14 eV, nearly their own mean size, its only three in oxides were about 0.4 eV too shallow, and no gate oxide or silicon nitride was checked."], "members": [{"member": "(+2/+1)", "note": "Its own record has further notes.", "HSE06": 0.27, "DD-r²SCAN": 0.42, "HISS": 0.28, "r²SCAN": 0.18}, {"member": "(+1/0)", "HSE06": 1.07, "DD-r²SCAN": 1.21, "HISS": 1.13}]}, {"quantity": "the mean of the two charges' relaxation energies, in eV", "methods_and_checks": ["DFT, in supercells of 120 to 224 sites, with the screened hybrid HSE06, r²SCAN with 1/ε∞ of exact exchange (DD-r²SCAN), the middle-range hybrid HISS and plain r²SCAN. Each has its own band edges and its own curves, along the line between the two charges' minima. A small v is a vacancy. These missed their lab check: 20 in HSE06, mostly in GaN, were too large by 0.17 eV on average (53% of their mean), as an offset and not a factor, though changes within a host were good to 28%."], "members": [{"member": "(+2/+1)", "note": "Its own record has further notes.", "HSE06": 0.69, "DD-r²SCAN": 0.66, "HISS": 0.69, "r²SCAN": 0.62}, {"member": "(+1/0)", "HSE06": 0.72, "DD-r²SCAN": 0.7, "HISS": 0.78, "r²SCAN": 0.63}], "agreement": {"margin": 0.03, "all methods": {"on_each_member's_sign": {"disagree": 0}, "on_each_pair's_order": {"agree": 0, "disagree": 0}}, "DD-r²SCAN against HSE06": {"on_each_member's_sign": {"disagree": 0}, "on_each_pair's_order": {"agree": 0, "disagree": 0}, "mean_difference": -0.025, "mean_absolute_difference_as_percent_of_the_mean_size": 3.5, "mean_absolute_difference_in_changes_between_members_as_percent_of_their_mean_size": 33.3}, "HISS against HSE06": {"on_each_member's_sign": {"disagree": 0}, "on_each_pair's_order": {"agree": 0, "disagree": 0}, "mean_difference": 0.03, "mean_absolute_difference_as_percent_of_the_mean_size": 4.3, "mean_absolute_difference_in_changes_between_members_as_percent_of_their_mean_size": 200.0}, "r²SCAN against HSE06": {"on_each_member's_sign": {"disagree": 0}, "on_each_pair's_order": {"agree": 0, "disagree": 0}, "mean_difference": -0.08, "mean_absolute_difference_as_percent_of_the_mean_size": 11.3, "mean_absolute_difference_in_changes_between_members_as_percent_of_their_mean_size": 66.7}}}, {"quantity": "the classical barrier to capturing an electron, in eV, where the level is in the gap and the curves give one under 2.5", "methods_and_checks": ["DFT, in supercells of 120 to 224 sites, with the screened hybrid HSE06, r²SCAN with 1/ε∞ of exact exchange (DD-r²SCAN), the middle-range hybrid HISS and plain r²SCAN. Each has its own band edges and its own curves, along the line between the two charges' minima. A small v is a vacancy. These missed their lab check: half of 16 in HSE06 were 0.12 to 2.3 eV where the measured activation energy is under 0.09, so a high one doesn't show that the real capture is slow."], "members": [{"member": "(+2/+1)", "note": "Its own record has further notes. HSE06's, DD-r²SCAN's and r²SCAN's rest on an extended curve."}, {"member": "(+1/0)", "note": "r²SCAN's rests on an extended curve."}]}, {"quantity": "the classical barrier to capturing a hole, in eV, where the level is in the gap and the curves give one under 2.5", "methods_and_checks": ["DFT, in supercells of 120 to 224 sites, with the screened hybrid HSE06, r²SCAN with 1/ε∞ of exact exchange (DD-r²SCAN), the middle-range hybrid HISS and plain r²SCAN. Each has its own band edges and its own curves, along the line between the two charges' minima. A small v is a vacancy. These missed their lab check: half of 16 in HSE06 were 0.12 to 2.3 eV where the measured activation energy is under 0.09, so a high one doesn't show that the real capture is slow."], "members": [{"member": "(+2/+1)", "note": "Its own record has further notes.", "HSE06": 0.06, "DD-r²SCAN": 0.01, "HISS": 0.05, "r²SCAN": 0.08}, {"member": "(+1/0)", "note": "HSE06's, DD-r²SCAN's, HISS's and r²SCAN's rest on an extended curve.", "HSE06": 0.08, "HISS": 0.08, "r²SCAN": 0.05}]}]}